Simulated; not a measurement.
{"formula": "Ba4AsO", "space_group": "Cm", "property": "magnetic moments under pressure", "method": {"name": "r²SCAN+rVV10, from cells of slightly less and more volume with the shape and atoms relaxed, at 0 K", "program": "dft", "known_error": "In our tests of r²SCAN on three strongly magnetic metals, the net moment's fall with pressure was within 12% of the measured one in two of them, but three times too small in YFe₂, and in 29 crystals whose d ln m/d ln V was 1 or more, another meta-GGA found no magnetic order in half, and typically differed by a factor of two in the rest."}, "notes": ["Its molecules, chains or layers are only weakly bound to one another, so the modulus, and any slope per GPa, is rough.", "The remaining notes are on the crystal's structure and ground state.", "r²SCAN+rVV10 can give a metal moments that are too large, or that the real one lacks, and can choose the wrong order."], "structure": {"cell": {"a": 17.916, "b": 4.649, "c": 6.428, "beta": 90.56}, "sites": [["Ba", "2a", 0, 0, 0], ["Ba", "2a", 0.1316, 0, 0.5209], ["Ba", "2a", 0.3746, 0, 0.4903], ["Ba", "2a", 0.7022, 0, 0.9877], ["As", "2a", 0.755, 0, 0.4833], ["O", "2a", 0.1308, 0, 0.918]], "relaxed_in": "r²SCAN+rVV10", "starting_structure": "a calculated one from the Alexandria database"}, "values": {"log_moment_slope_with_log_volume": -0.17, "hydrostatic_bulk_modulus_GPa": 12.5}, "ground_state": {"method": "r²SCAN+rVV10", "program": "dft", "energy_above_hull_meV_per_atom": 91, "magnetic_order": "antiferromagnetic"}, "notes_on_the_results": {"notes": ["With 2% less and more volume (steps of 0.02 in ln V), and the shape and atoms relaxed, in the same magnetic order, the pressure changes by +0.25 and −0.25 GPa, which is a bulk modulus of 12.5 GPa. Each 1% of volume changes a by 0.56%, b by 0.00% and c by 0.44%, and the angles too.", "The integral of the spin density's size, which is 0.29 μB per atom, changes by +0.38% when squeezed and by −0.30% when stretched, so d ln m/d ln V is −0.17."]}, "run_times": {"this_property": ["r²SCAN+rVV10 relaxation in a fixed cell, 9 runs (12 atoms, 168 k-points, spin-polarised): from 74 s (2 steps) to 3.1 min (4 steps) on 16 vCPUs (Intel Xeon), summing to 19 min."]}}